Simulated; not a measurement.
{"formula": "YNi3Al9", "space_group": "R32", "property": "orbital make-up of the electronic states", "method": {"name": "r²SCAN, with Löwdin's projections of the states", "program": "our DFT code", "known_error": "In our tests on 61 crystals, our DFT code and VASP agreed within 0.05 eV on a centre and 1 point on a share nine times in ten, but another choice of orbitals often changes a share by 10 to 60% of itself, and typically moves a centre by 0.1 eV, or by 0.3 for an early metal's d and 0.7 for a metal's p."}, "notes": ["Our DFT code projects the states on free atoms' orbitals, made orthogonal by Löwdin's method, and our own script averages over energy, so counts and shares are approximate.", "A shell's centre is the mean energy of the middle 80% of its filled states, over all its element's atoms, and its marks are the means around their 10% and 90% points. Its count includes its share of the bonds, so a formally empty shell has one too.", "Energies are from the Fermi level, and states are counted down to −12 eV, or −17 for Y 4d and Al 3p. A shell may have gaps between its marks, so its centre is a mean and needn't be a level. Weight in a distant band can pull a mark far out, and the centre too.", "Densities of states are of both spins, and are converged to about 5%, except beside narrow peaks and in dips. Those at the Fermi level are averaged over about 0.1 eV, so beside a steep edge they take in its tail.", "The rest of the states lies in shells that aren't named, such as most elements' outer s, or in no orbital, as between the atoms. Most metals' empty p shells aren't projected on, so their neighbours' counts and shares take in part of that weight.", "The d shell of Y is wide enough to take in part of the neighbours' states, so its weight in the filled states and at the Fermi level can be too high."], "values": {"filled_shells": {"Y 4d": {"electrons_per_atom": 2.5, "centre_eV": -2.35, "lower_mark_eV": -5.9, "upper_mark_eV": -0.4}, "Ni 3d": {"electrons_per_atom": 8.9, "centre_eV": -2.57, "lower_mark_eV": -3.7, "upper_mark_eV": -1.5}, "Al 3p": {"electrons_per_atom": 2.2, "centre_eV": -3.58, "lower_mark_eV": -7.7, "upper_mark_eV": -0.9}}, "states_at_the_fermi_level_per_eV_per_atom": 0.18, "mean_states_per_eV_per_atom_in_ranges_from_the_fermi_level": {"−1.5 to 0 eV": 0.47, "−0.3 to 0 eV": 0.22, "0 to 0.3 eV": 0.14, "0 to 1.5 eV": 0.22}, "shares_at_the_fermi_level_percent": {"Al 3p": 49, "Ni 3d": 20, "Y 4d": 18, "the rest": 13}, "states_at_the_fermi_level_per_eV_per_atom_of_its_element": {"Y 4d": 0.42, "Ni 3d": 0.15, "Al 3p": 0.12}}, "structure": {"cell": {"a": 7.246, "c": 27.262}, "sites": [["Y", "6c", 0, 0, 0.1669], ["Ni", "18f", 0, 0.3397, 0.582], ["Al", "6c", 0, 0, 0.0519], ["Al", "6c", 0, 0, 0.2818], ["Al", "6c", 0, 0, 0.3869], ["Al", "9d", 0.3341, 0, 0], ["Al", "9e", 0.208, 0, 0.5], ["Al", "18f", 0, 0.6708, 0.432]], "relaxed_in": "r²SCAN", "starting_structure": "a calculated one from the Open Quantum Materials Database"}, "ground_state": {"method": "r²SCAN", "program": "our DFT code", "energy_above_hull_meV_per_atom": 0, "magnetic_order": "none"}, "notes_on_the_results": {"notes": ["Within 1.5 eV of the Fermi level the density of states, per eV and atom and averaged over about 0.1 eV, is highest (0.76) at −1.25 eV. Within 1.5 eV of the Fermi level it is lowest (0.11) at +0.60 eV."]}, "run_times": {"this_property": ["Our DFT code, r²SCAN single point with density of states (26 atoms, 6×6×6 k-mesh, 11×11×11 k-mesh for the density of states): 85 s on 16 vCPUs (AMD EPYC)."]}}